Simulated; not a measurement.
{"formula": "FePd2Pt9", "space_group": "P4/mmm", "property": "magnetocrystalline anisotropy and orbital moments", "method": {"name": "r²SCAN with spin–orbit coupling, in the projected form, by second variation, summed by tetrahedra", "program": "dft", "known_error": "On 20 ferromagnetic metals in our tests, given their measured structures and orders, it had the measured easy direction for 16 and the anisotropy constant within a factor of two for 10, but another order can reverse its sign. r²SCAN has no unique form for spins that can tilt. On 60 random magnets with small cells, in the DFT code but with smearing, older PAW data and coarser k-meshes, the spin–orbit part in its multicollinear form, which we trust less, differed from the projected form's by a median of 21%, and had the other sign for 6. In the projected form, second variation came within 10% of self-consistent runs for 56 of the 58 of those that had both."}, "notes": ["With so heavy an element, second variation can be a third off a self-consistent result.", "The anisotropy is for 0 K, and includes the dipolar energy. We haven't tested the orbital moments against measurements.", "An element's sites are numbered as they come in the structure.", "The remaining notes are on the crystal's structure and ground state.", "r²SCAN puts the magnetic metals Cr, Fe and Co too low in energy beside many of their compounds, so one that has been made can seem unstable, most of all where that element is among its competing phases.", "r²SCAN can give a metal moments that are too large, or that the real one lacks, and can choose the wrong order."], "values": {"anisotropy_constant_MJ_per_m3": -1.02, "anisotropy_energy_meV_per_magnetic_atom": -1.1, "easy_plane_at_right_angles_to": "c", "direction_is_clear_of_the_k_point_error": true, "orbital_moments_μB": {"spins along c": {"Fe": 0.077, "Pd": -0.007, "Pt1": 0.057, "Pt3": 0.054, "Pt4": 0.063}, "spins along [110]": {"Fe": 0.075, "Pd": -0.013, "Pt1": 0.054, "Pt3": 0.053, "Pt4": 0.069}}}, "structure": {"cell": {"a": 3.911, "c": 11.77}, "sites": [["Fe", "1a", 0, 0, 0], ["Pd", "2g", 0, 0, 0.3318], ["Pt", "1c", 0.5, 0.5, 0], ["Pt", "2e", 0, 0.5, 0.5], ["Pt", "2h", 0.5, 0.5, 0.3298], ["Pt", "4i", 0, 0.5, 0.1604]], "relaxed_in": "r²SCAN", "starting_structure": "a calculated one from the Alexandria database"}, "ground_state": {"method": "r²SCAN", "program": "dft", "energy_above_hull_meV_per_atom": 1, "magnetic_order": "antiferromagnetic"}, "notes_on_the_results": {"notes": ["In the calculated order, spins are parallel out to 11.73 Å, and opposed in all of the Fe–Fe pairs at 11.77 Å and in none at 12.37 Å. The real crystal's pattern can be another.", "Spin–orbit coupling is added to the collinear state by second variation. In r²SCAN the spin moments within atomic spheres are Fe ±3.58, Pd ±0.07, Pt1 ±0.32, Pt3 ±0.19, Pt4 ±0.32 μB. The magnetic atoms are taken to be those of Fe.", "The spins lie in the plane at right angles to c. Along c they cost 1.14 meV per magnetic atom more, so K = −1.02 MJ/m³, to within about 0.14 from the k-points and how they are summed.", "In meV per magnetic atom, the energy along [110] less that along c is made of −1.34 from spin–orbit coupling in second variation with smearing, +0.31 from removing the smearing and −0.12 from the dipolar fields between the atoms (without a sample's shape). Half the change in each element's spin–orbit energy is Fe −0.14, Pd +0.18, Pt −1.79. That splits what two elements cause together equally between them, and would add up to the first part if second order were exact.", "Orbital moments are means over a site's atoms, projected on orthogonalised (Löwdin) atomic orbitals, in second variation, and positive where parallel to the atom's spin.", "The dipolar part is summed over the spin density of the run without spin–orbit coupling. It leaves out each atom's field on itself, taking an atom to be all the points that lie nearest to it.", "In its projected form, r²SCAN sees the spin density only along the direction that is being tested, so a tilt of the spins away from that direction has no exchange field.", "The finest k-mesh has 2,646 points. The directions' energies are summed on it by tetrahedra, which have no smearing but converge more slowly with the k-mesh. The density, the spin and orbital moments and the elements' shares have a Gaussian smearing of 0.1 eV. The PAW data and the cutoff, of 627 eV, are the defaults of the DFT code."]}, "run_times": {"this_property": ["r²SCAN single point (24 atoms, 98 k-points, spin-polarised): 2.6 min on 8 vCPUs (Intel Xeon).", "NumPy and SciPy, dipolar sum over the spin density: 32 s on 8 vCPUs (Intel Xeon).", "r²SCAN single point with force-theorem magnetic anisotropy, continued from the converged state, 3 runs (24 atoms, 98 k-points, spin-polarised): from 5.4 min to 30 min (2,646-point k-mesh for the non-self-consistent bands) on 8 vCPUs (Intel Xeon), summing to 55 min.", "Together these used 7.7 vCPU-hours."]}}